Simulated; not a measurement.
{"formula": "ZnO2", "space_group": "Pa-3", "property": "surface energy and band edges", "of": {"face": "(1 0 0)", "termination": "O, with Zn at 0.43 Å beneath it as cut"}, "method": {"name": "r²SCAN on a slab, with HSE06 for the band edges that are marked so", "program": "dft", "known_error": "In our tests on ten faces, ionisation energies were on average 0.4 eV off in HSE06 and 0.8 in r²SCAN, and up to 1.1 and 1.7 too low (MgO), and seven faces' affinities 0.3 and 0.4 eV off on average, and up to 0.9 and 1.2; the surface energy is untested."}, "notes": ["The band edges are the crystal's own, and leave out the face's states in the gap.", "The cut breaks 16.8 Zn–O (2.10 Å) bonds per nm², for the two new faces together.", "The slab is bare and stoichiometric. A learned potential (PET-OMat) chose its cut and starting positions, from which r²SCAN relaxed it, with its middle held. A reconstruction may have been missed.", "The remaining notes are on the crystal's structure and ground state.", "The gap in r²SCAN is typically 20 to 30% too narrow, by our tests."], "caution": "The crystal's structure or ground state is in some doubt; see the notes after the results.", "structure": {"cell": {"a": 4.873}, "sites": [["Zn", "4a", 0, 0, 0], ["O", "8c", 0.4122, 0.4122, 0.4122]], "relaxed_in": "r²SCAN", "starting_structure": "a calculated one from the Materials Project", "slab": {"atoms": 60, "thickness_A": 24.4, "surface_cell": {"a": 4.87, "b": 4.87, "gamma": 90.0}}}, "values": {"surface_energy_J_per_m2": 0.8, "ionisation_energy_eV": 5.63, "electron_affinity_eV": 2.74, "ionisation_energy_hse06_eV": 6.51, "electron_affinity_hse06_eV": 2.03, "gap_at_face_eV": 2.65, "filled_surface_states_above_valence_top_eV": 0.24, "tensile_surface_stress_averaged_over_directions_N_per_m": 2.6, "outer_atoms_move_out_from_slab_middle_A": {"O": 0.0}}, "ground_state": {"method": "r²SCAN", "program": "dft", "energy_above_hull_meV_per_atom": 213, "magnetic_order": "none"}, "notes_on_the_results": {"notes": ["The remaining notes are on the crystal's structure and ground state.", "Learned potentials relaxed some other structures of this formula and put them higher, and DFT didn't calculate them, so one may still be lower."]}, "run_times": {"this_property": ["The learned potential PET-OMat, first guess at the structure, which DFT may not use (12 atoms): 10 s on 4 vCPUs (Intel Xeon).", "The learned potential PET-OMat, screening and relaxations of candidate slabs, 3 runs (at most 128 atoms): from 85 s (1 face) to 6.1 min (9 faces) on 16 vCPUs (AMD EPYC), summing to 9.9 min.", "r²SCAN relaxation in a fixed cell, 8 runs (cell with vacuum): from 30 s (36 atoms, 16 k-points, 4 steps) to 7.4 min (96 atoms, 8 k-points, 5 steps) on 16 vCPUs (AMD EPYC), summing to 20 min.", "r²SCAN single point, 7 runs: from 3 s (12 atoms, 5×5×5 k-mesh) to 43 s (36 atoms, 25 k-points, cell with vacuum) on 4 vCPUs, summing to 2.6 min.", "r²SCAN single point, 9 runs (cell with vacuum): from 24 s (60 atoms, 15 k-points) to 2.7 min (96 atoms, 10 k-points) on 16 vCPUs, summing to 12 min.", "r²SCAN single point with band energies, 4 runs (cell with vacuum): from 1.7 min (60 atoms, 15 k-points, bands at 22 k-points) to 8.0 min (96 atoms, 10 k-points, bands at 22 k-points) on 16 vCPUs, summing to 19 min.", "r²SCAN single point with band energies, 2 runs (12 atoms, bands at 1 k-point): 2 s (5×5×5 k-mesh) and 2 s (54 k-points) on 4 vCPUs (AMD EPYC).", "HSE06 single point with band energies, 2 runs (12 atoms, 5×5×5 k-mesh): 24 s (bands at 1 k-point) and 30 s (bands at 2 k-points) on 16 vCPUs (AMD EPYC).", "HSE06 single point, 4 runs (cell with vacuum): from 1.8 min (36 atoms, 9 k-points) to 17 min (60 atoms, 6 k-points) on 16 vCPUs (AMD EPYC), summing to 32 min.", "Together these used 25 vCPU-hours.", "These runs were for 4 cuts of its faces together."]}}